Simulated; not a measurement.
{"formula": "Cu2GeS3", "space_group": "Cmc2_1", "property": "Bader charges", "method": {"name": "r²SCAN, with Bader's analysis of the density", "program": "our DFT code", "known_error": "In our tests on over 100 crystals, our DFT code's and VASP's mean charges of an element differed by 0.01 e in the median, and by about 0.3 e at most, in perchlorates, where our DFT code's match a calculation with all the electrons."}, "notes": ["A Bader charge is not an oxidation state: in a salt it's usually smaller, and in an alloy it also counts how the atoms share the space.", "Our own script averages the atoms' charges, and gives any maximum of the density on a bond between two like atoms of a non-metal or metalloid to those atoms.", "The remaining notes are on the crystal's structure and ground state.", "r²SCAN puts Cu's and Ag's filled d levels too high, so such a compound's gap is typically 0.6 to 1.1 eV too narrow, and can close."], "structure": {"cell": {"a": 11.091, "b": 6.436, "c": 6.15}, "sites": [["Cu", "8b", 0.1643, 0.1651, 0], ["Ge", "4a", 0, 0.3259, 0.476], ["S", "4a", 0, 0.333, 0.8579], ["S", "8b", 0.1668, 0.1692, 0.3702]], "relaxed_in": "r²SCAN", "starting_structure": "a calculated one from the Open Quantum Materials Database"}, "values": {"mean_charges_e": {"Cu": 0.55, "Ge": 1.32, "S": -0.81}, "mean_basin_volumes_Å3": {"Cu": 13.6, "Ge": 13.6, "S": 23.0}}, "ground_state": {"method": "r²SCAN", "program": "our DFT code", "energy_above_hull_meV_per_atom": 16, "magnetic_order": "none"}, "notes_on_the_results": {"notes": ["The remaining notes are on the crystal's structure and ground state.", "Another structure of this formula, one from the Materials Project in space group Cc, lies 7 meV per atom below the crystal."]}, "run_times": {"this_property": ["Our DFT code, r²SCAN single point with Bader charges (12 atoms, 180 k-points): 32 s on 4 vCPUs (AMD EPYC)."]}}